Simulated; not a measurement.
{"formula": "Rb4PbMg3F12", "space_group": "Im-3m", "property": "electric field gradients and quadrupole couplings", "method": {"name": "r²SCAN", "program": "dft", "known_error": "In our tests on 74 crystals, 83 quadrupole couplings of various elements lay typically 10% from the measured ones, and within 25% four times in five, though small ones can be far off."}, "notes": ["The gradients are for atoms at rest. Vzz is the tensor's principal value of largest size. A coupling is the size of eQVzz/h, for the isotope's tabulated quadrupole moment Q (Stone, IAEA, INDC(NDS)-0833, 2021). A site's number counts its element's sites in the structure's order.", "Spin–orbit coupling is left out, which can move the gradients at and beside Pb. In our tests it moved some heavy elements' by next to nothing, and Bi's in Bi₂Se₃ by over half.", "The remaining notes are on the crystal's structure and ground state.", "Without spin–orbit coupling, the gap in r²SCAN of a halide of Tl or Pb is typically about 10% too narrow.", "With spin–orbit coupling a gap in r²SCAN is usually too narrow, so it needn't be nearer the real one than the gap without."], "structure": {"cell": {"a": 8.498}, "sites": [["Rb", "8c", 0.25, 0.25, 0.25], ["Pb", "2a", 0, 0, 0], ["Mg", "6b", 0, 0.5, 0.5], ["F", "12d", 0.25, 0, 0.5], ["F", "12e", 0.2768, 0, 0]], "relaxed_in": "r²SCAN", "starting_structure": "a calculated one from the Alexandria database"}, "values": {"sites": {"Rb": {"Vzz_1e21_V_per_m2": 3.98, "asymmetry": 0.0, "isotope": "87Rb", "quadrupole_coupling_size_MHz": 12.8, "highest_NQR_line_MHz": 6.42}, "Pb": {"Vzz_1e21_V_per_m2": 0.0}, "Mg": {"Vzz_1e21_V_per_m2": -2.51, "asymmetry": 0.0, "Vzz_axis": "along ⟨100⟩ (towards a neighbouring F)", "isotope": "25Mg", "quadrupole_coupling_size_MHz": 12.1, "highest_NQR_line_MHz": 3.63}, "F1": {"Vzz_1e21_V_per_m2": 5.16, "asymmetry": 0.0}, "F2": {"Vzz_1e21_V_per_m2": 3.82, "asymmetry": 0.0}}}, "ground_state": {"method": "r²SCAN", "program": "dft", "energy_above_hull_meV_per_atom": 39, "magnetic_order": "none"}, "notes_on_the_results": {"notes": ["Among the atoms of Mg, Vzz lies along 3 different directions."]}, "run_times": {"this_property": ["r²SCAN single point with electric field gradients (20 atoms, 5×5×5 k-mesh): 18 s on 4 vCPUs (Intel Xeon)."]}}